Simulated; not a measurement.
{"formula": "Tl2CuCdCl6", "space_group": "I4/m", "property": "refractive index and optical absorption", "method": {"name": "r²SCAN+rVV10 by independent particles, moved to HSE06's gap, without excitons, local fields, phonons or spin–orbit coupling", "program": "dft", "known_error": "We have no test on magnets, and in our tests on 54 other crystals with direct gaps over 1.2 eV, it missed the refractive index measured below the gap by 3% on average."}, "notes": ["The onsets share the error of HSE06's gap. In our tests on 44 magnetic insulators of 3d metals, HSE06 missed the measured gap, mostly an edge of absorption, by 0.7 eV on average, and was usually too wide.", "The remaining notes are on the crystal's structure and ground state.", "r²SCAN binds monovalent Cu in halides too weakly against divalent Cu and the metal, by 0.3 to 0.5 eV for each Cu atom in our tests against measurement. So it makes the real CuCl, CuBr and CuI unstable, and halides with less Cu too stable.", "Without a U, the gap in r²SCAN+rVV10 of a compound with moments on an open d shell can be several times too narrow.", "r²SCAN+rVV10 can choose the wrong magnetic order, or give one to a crystal that really has none."], "caution": "Some of these results are doubtful; see the notes after them.", "structure": {"cell": {"a": 6.786, "c": 10.789}, "sites": [["Tl", "4d", 0, 0.5, 0.25], ["Cu", "2a", 0, 0, 0], ["Cd", "2b", 0, 0, 0.5], ["Cl", "4e", 0, 0, 0.2652], ["Cl", "8h", 0.1712, 0.2895, 0]], "relaxed_in": "r²SCAN+rVV10", "starting_structure": "a calculated one from the Alexandria database"}, "values": {"refractive_index_at_long_wavelengths": 2.08, "electronic_permittivity": 4.31, "refractive_index_at_589_nm": 2.3, "refractive_index_at_589_nm_by_polarisation": {"across c": 2.37, "along c": 2.15}, "birefringence_at_long_wavelengths": 0.123, "birefringence_at_589_nm": 0.255, "abbe_number": null, "onset_of_direct_absorption_at_1_per_μm_eV": 2.21, "onset_above_band_gap_eV": 0.0, "onset_of_direct_absorption_at_10_per_μm_eV": 2.47, "direct_absorption_at_589_nm_per_μm": 0, "efficiency_of_an_ideal_solar_cell_0.5_μm_thick_by_direct_absorption_percent": 18.3}, "ground_state": {"method": "r²SCAN+rVV10", "program": "dft", "energy_above_hull_meV_per_atom": 29, "magnetic_order": "antiferromagnetic"}, "notes_on_the_results": {"notes": ["Every transition is moved up by 1.21 eV, which makes the least direct gap 2.21 eV, as in HSE06. That is also its band gap.", "The transition across r²SCAN+rVV10's least direct gap is weak: its Kane energy 2|p|²/m is 0.09 eV, as a mean over polarisations (0.05 across c and 0.16 along c). No transition at that point up to 3.0 eV higher has a mean Kane energy of 1 eV.", "The polarisations' onsets lie close together: their spread, from where one reaches 1 per μm to where all do, is 0.05 eV.", "Up to 9 eV, the mean ε₂, smoothed by 0.1 eV, has peaks of 1.7 at 2.5 eV, 1.8 at 3.4 eV and 6.4 at 7.6 eV.", "The mean index doesn't rise from 656 nm to 486, where it is 2.21 and 2.06, so it has no Abbe number.", "Sunlight (AM1.5G) offers 10.5 mA/cm² above the band gap of 2.21 eV, of which a film 500 nm thick on a mirror, with no reflection at its front, absorbs 10.4. With only the radiative loss of a perfect absorber with that gap, a film's efficiency would be 18.3%. That is as uncertain as the absorption near the edge.", "The shift exceeds the gap that it corrects, so the strength of the absorption near the edge is uncertain. Where that absorption is strong, the index is uncertain too, even at long wavelengths. In a magnet one shift for all transitions is crude, and those within an ion's own shell, which colour many such crystals, are missing. If p, d or f levels of Tl form a band edge, spin–orbit coupling mixes them, which can brighten a weak or forbidden transition, though not one that parity forbids.", "The order of its spins splits polarisations that the given structure makes alike, so the spread of the onsets is unsure, and the birefringence may owe something to that order."]}, "run_times": {"this_property": ["HSE06 single point with band energies (20 atoms, 18 k-points, bands at 10 k-points, spin-polarised): 99 s on 16 vCPUs (Intel Xeon).", "r²SCAN+rVV10 single point with independent-particle optics (20 atoms, 108 k-points, 198 bands, k·p interpolation between the k-points, spin-polarised): 2.6 min on 16 vCPUs (Intel Xeon).", "r²SCAN+rVV10 single point with independent-particle optics (20 atoms, 108 k-points, 1 k-point for the optics, 30 empty bands, spin-polarised): 2.0 min on 16 vCPUs (Intel Xeon).", "Together these used 1.7 vCPU-hours."]}}